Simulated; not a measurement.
{"formula": "Cs2AgCaBr5", "space_group": "Cmc2_1", "property": "spin–orbit splittings at the band edges", "method": {"name": "r²SCAN with spin–orbit coupling", "program": "dft", "known_error": "In our tests on 11 semiconductors with no atom heavier than tellurium, r²SCAN's split-off energies were typically 5% under the measured ones (in Carrier and Wei, arXiv:cond-mat/0403409), while its gaps are usually too narrow, and its spin splittings have had only one test against measurement (Sakano et al., arXiv:1205.3005)."}, "notes": ["The bands, and so the gap, were made self-consistent with spin–orbit coupling, with no atom moved.", "The remaining notes are on the crystal's structure and ground state.", "r²SCAN+rVV10 puts Cu's and Ag's filled d levels too high, so such a compound's gap is typically 1 to 2 eV too narrow, and can close."], "values": {"r²SCAN_gap_without_the_coupling_eV": 3.39, "r²SCAN_gap_with_the_coupling_eV": 3.36, "valence_top_at": "Γ", "conduction_bottom_at": "Γ", "valence_spin_splitting_meV": 0, "valence_spin_splitting_coefficient_α_eV_Å": 0.07, "conduction_spin_splitting_meV": 0, "conduction_spin_splitting_coefficient_α_eV_Å": "under 0.05"}, "structure": {"cell": {"a": 4.457, "b": 20.186, "c": 14.309}, "sites": [["Cs", "4a", 0, 0.113, 0], ["Cs", "4a", 0, 0.1319, 0.3741], ["Ag", "4a", 0, 0.4502, 0.2391], ["Ca", "4a", 0, 0.2017, 0.6727], ["Br", "4a", 0, 0.0587, 0.6358], ["Br", "4a", 0, 0.2904, 0.0406], ["Br", "4a", 0, 0.3108, 0.309], ["Br", "4a", 0, 0.3416, 0.6846], ["Br", "4a", 0, 0.5022, 0.4047]], "relaxed_in": "r²SCAN+rVV10", "starting_structure": "a calculated one from the Alexandria database"}, "ground_state": {"method": "r²SCAN+rVV10", "program": "dft", "energy_above_hull_meV_per_atom": 26, "magnetic_order": "none"}, "notes_on_the_results": {"notes": ["Without the coupling, neither edge is a threefold level that lies clear of the other bands, so no split-off energy is given.", "Spins at the valence edge: the band's two branches lie within 1 meV of each other. Near Γ they part by 2αk, with a linear coefficient α of 0.07 eV Å along [1 0 0] and next to nothing across it. The spins keep mostly to one axis, along [0 1 0]. Their component along it makes up 100% of their squared length, with each direction of k weighted by its splitting squared. Rashba's pattern makes up 45% of the spins' squared length, with the same weights.", "Spins at the conduction edge: the band's two branches lie within 1 meV of each other. Near Γ they have no splitting that is linear in k, or one with a coefficient under 0.05 eV Å. The fit gives about 0.046, which is too small to be resolved here."]}, "run_times": {"this_property": ["r²SCAN single point (18 atoms, 20 k-points): 26 s on 4 vCPUs (Intel Xeon).", "r²SCAN single point (18 atoms, 81 k-points): 18 s on 16 vCPUs (Intel Xeon).", "r²SCAN single point with band energies (18 atoms, 20 k-points, bands at 26 k-points): 23 s on 16 vCPUs (Intel Xeon).", "r²SCAN single point with band energies (18 atoms, 20 k-points, bands at 8 k-points): 38 s on 4 vCPUs (Intel Xeon).", "r²SCAN+SOC single point with band energies (18 atoms, 20 k-points, with a search for the band edges over many further k-points): 3.5 min on 16 vCPUs (Intel Xeon).", "Together these used 72 vCPU-minutes."]}}